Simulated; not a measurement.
{"formula": "Sr3V2O7", "space_group": "I4/mmm", "property": "magnetic ground state among collinear orders", "method": {"name": "r²SCAN", "program": "dft", "known_error": "On oxides and halides that come out as metals without a U in our tests, it told rightly whether a magnet has a net moment or is an antiferromagnet in 25 of 44, and gave moments to 32 of 38 that have no magnetic order."}, "notes": ["The moments are spins alone, and a site's is that within a sphere whose radius is about 0.4 of its atom's shortest bond.", "A label such as O1 counts that element's sites, in the structure's order.", "The polarisation is averaged over about 0.1 eV.", "The measured crystal that matches it was made under high pressure, and may be only metastable at normal pressure.", "Without a U, r²SCAN can turn an insulating oxide or halide with moments into a metal.", "r²SCAN can give a metal moments that are too large, or that the real one lacks, and can choose the wrong order."], "caution": "Some of these results are doubtful; see the notes after them.", "structure": {"cell": {"a": 3.846, "c": 20.098}, "sites": [["Sr", "2a", 0, 0, 0], ["Sr", "4e", 0, 0, 0.1837], ["V", "4e", 0, 0, 0.4044], ["O", "2b", 0, 0, 0.5], ["O", "4e", 0, 0, 0.3079], ["O", "8g", 0, 0.5, 0.095]], "relaxed_in": "r²SCAN", "starting_structure": "a measured one from the Crystallography Open Database"}, "values": {"magnetic_order": "ferromagnetic", "kind_of_order_is_decided_in_this_method": false, "net_moment_μB_per_formula_unit": 2.0, "magnetisation_T": 0.16, "site_moments_μB": {"V": 0.81, "O1": -0.07}, "spin_polarisation_at_fermi_level_percent": 100, "whole_band_gap_of_the_insulating_spin_eV": 2.43, "list_of_orders": [{"order": "spins opposed in none of the V–V pairs at 3.84 Å and all at 6.78 Å", "energy_meV_per_magnetic_atom": 0.0}, {"order": "parallel spins", "energy_meV_per_magnetic_atom": 0}, {"order": "spins opposed in 2/5 of the V–V pairs at 3.84 Å and half at 6.78 Å", "energy_meV_per_magnetic_atom": 22}, {"order": "spins opposed in 1/5 of the V–V pairs at 3.84 Å and all at 6.78 Å", "energy_meV_per_magnetic_atom": 38}, {"order": "spins opposed in all of the V–V pairs at 3.84 Å and half at 6.78 Å (0.4 μB on V)", "energy_meV_per_magnetic_atom": 96}]}, "ground_state": {"method": "r²SCAN", "program": "dft", "energy_above_hull_meV_per_atom": 0}, "notes_on_the_results": {"notes": ["By their coarse meshes of k-points, the list's energies can be several meV off.", "In r²SCAN+U the crystal comes out antiferromagnetic instead.", "One compound that might be among its lowest competing phases, Sr₁₆V₁₂O₃₉ (from the Materials Project, space group P1, with 67 atoms in its primitive cell), went uncalculated, so the energy above the hull may be too low.", "The magnetic order is undecided, since the lowest states are too close to rank with confidence. One of them has opposed spins and no net moment, and the values are for another. The pairs that O bridges at over 140° are V–O–V at 3.84 Å (179 to 180°).", "This is the lowest state found from nine collinear starts. The list's distances and energies, per V, are from rougher runs with fewer k-points, on the structure relaxed from parallel spins. With the full k-points, and relaxed only where that promised a gain, the best other state lies 0.2 meV per V higher. The list leaves out further states, from +42 up.", "The V ions lie on a symmetry axis and, by a rough count from the net moment, may have their d level partly filled, and no run started from a Jahn–Teller distortion that alternates from ion to ion. So r²SCAN could have missed a gap that needs such a distortion, or an order of the orbitals or charges.", "It is a half-metal, with its gap in the minority spin."]}}